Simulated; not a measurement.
{"formula": "HoPd2Sn", "space_group": "Fm-3m", "property": "surface energy and work function", "of": {"face": "(1 1 1)", "termination": "half a plane of Ho, with Pd at 0.97 Å beneath it as cut"}, "method": {"name": "r²SCAN on a slab", "program": "our DFT code", "known_error": "In our r²SCAN tests, work functions were 0.2 eV too low on average and up to 0.7 (37 faces of 16 crystals), and five elements' mean surface energies within 21% of measurement; compounds' are untested."}, "notes": ["The surface stress is rough: in our test on one face of a metal, it went from 0.8 to 1.9 N/m with the mesh and the thickness.", "The cut leaves half of one plane on each side, and a face that ends in a whole plane can have very different values.", "The cut breaks 20.5 Ho–Pd (2.91 Å), 15.4 Ho–Sn (3.36 Å), 15.4 Pd–Pd (3.36 Å) and 10.2 Pd–Sn (2.91 Å) bonds per nm², for the two new faces together.", "The slab is bare and stoichiometric. A learned potential (PET-OMat) chose its cut and starting positions, from which r²SCAN relaxed it. A reconstruction may have been missed, and no other thickness was tried.", "The values leave out spin–orbit coupling.", "The remaining notes are on the crystal's structure and ground state.", "A real form can lie above another if it is made at high pressure or temperature. DFT can also misrank two forms, as r²SCAN puts rutile above anatase, and hcp Co above bcc.", "Ho is calculated as trivalent, with its 4f electrons held in the core, so their moment and levels are left out. Its PAW file is pslibrary's, regenerated with an added f projector that was set by agreement with VASP.", "The ground state's values with spin–orbit coupling are our DFT code's without it, plus the changes that VASP finds in r²SCAN, since our DFT code can't add it with our PAW files that hold 4f electrons in the core."], "caution": "Some of these results are doubtful; see the notes after them.", "values": {"surface_energy_J_per_m2": 1.37, "work_function_eV": 2.77, "tensile_surface_stress_averaged_over_directions_N_per_m": 2.4, "outer_atoms_move_out_from_slab_middle_A": {"Ho": -0.21}}, "structure": {"cell": {"a": 6.716}, "sites": [["Ho", "4a", 0, 0, 0], ["Pd", "8c", 0.25, 0.25, 0.25], ["Sn", "4b", 0.5, 0.5, 0.5]], "relaxed_in": "r²SCAN", "starting_structure": "a measured one from the Crystallography Open Database", "slab": {"atoms": 32, "thickness_A": 15.5, "surface_cell": {"a": 4.75, "b": 8.23, "gamma": 90.0}}}, "ground_state": {"method": "r²SCAN", "program": "our DFT code", "energy_above_hull_meV_per_atom": 9, "magnetic_order_without_4f_moments": "none"}, "notes_on_the_results": {"notes": ["Relaxing moves Pd atoms by up to 1.3 Å, so the values are of a face that has rearranged, and may no longer end as it was cut.", "Another cut of this face gives 1.35 J/m², as the mean of its two sides.", "Another cut of this face gives 1.29 J/m².", "The remaining notes are on the crystal's structure and ground state.", "The crystal lies 9 meV per atom above another structure of this formula, one from Alexandria in space group P6_3/mmc."]}, "run_times": {"this_property": ["The learned potential PET-OMat, first guess at the structure, which DFT may not use (4 atoms): 11 s on 4 vCPUs (AMD EPYC).", "The learned potential PET-OMat, screening and relaxations of candidate slabs, 3 runs (at most 112 atoms): from 35 s (1 face) to 99 s (8 faces) on 16 vCPUs (AMD EPYC), summing to 3.0 min.", "Our DFT code, r²SCAN relaxation in a fixed cell, 6 runs (cell with vacuum): from 11 s (16 atoms, 64 k-points, 5 steps) to 65 s (32 atoms, 40 k-points, 5 steps) on 16 vCPUs (AMD EPYC), summing to 3.8 min.", "Our DFT code, r²SCAN single point, 7 runs: from 26 s (16 atoms, 144 k-points, cell with vacuum) to 62 s (32 atoms, 84 k-points, cell with vacuum) on 16 vCPUs (AMD EPYC), summing to 4.7 min.", "Our DFT code, r²SCAN single point, 3 runs (4 atoms): from 38 s (2,448 k-points) to 81 s (3,024 k-points) on 4 vCPUs (AMD EPYC), summing to 2.8 min.", "Together these used 3.3 vCPU-hours.", "These runs were for 6 cuts of its faces together."]}}